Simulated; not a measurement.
{"formula": "AgSbS2", "space_group": "C2/c", "property": "spin–orbit splittings at the band edges", "method": {"name": "r²SCAN with spin–orbit coupling", "program": "dft", "known_error": "In our tests on 11 semiconductors with no atom heavier than tellurium, r²SCAN's split-off energies were typically 5% under the measured ones (in Carrier and Wei, arXiv:cond-mat/0403409), while its gaps are usually too narrow, and its spin splittings have had only one test against measurement (Sakano et al., arXiv:1205.3005)."}, "notes": ["The bands, and so the gap, were made self-consistent with spin–orbit coupling, with no atom moved.", "The crystal has an inversion, which with time reversal keeps every level twofold, so no band's spins are split.", "Coordinates of k are in the reciprocal axes of the conventional cell.", "The remaining notes are on the crystal's structure and ground state.", "r²SCAN puts Cu's and Ag's filled d levels too high, so such a compound's gap is typically 0.6 to 1.1 eV too narrow, and can close."], "caution": "The crystal's structure or ground state is in some doubt; see the notes after the results.", "values": {"r²SCAN_gap_without_the_coupling_eV": 1.6, "r²SCAN_gap_with_the_coupling_eV": 1.57, "valence_top_at": "near k = (0.01, 0.32, 0.04)", "conduction_bottom_at": "near k = (0.37, 0, 0.12)", "valence_spin_splitting_meV": 0, "valence_spin_splitting_coefficient_α_eV_Å": 0, "conduction_spin_splitting_meV": 0, "conduction_spin_splitting_coefficient_α_eV_Å": 0}, "measured": ["Measured: band gap 1.7 eV (miargyrite)."], "structure": {"cell": {"a": 12.797, "b": 4.626, "c": 13.273, "beta": 98.65}, "sites": [["Ag", "4a", 0, 0, 0], ["Ag", "4e", 0, 0.4914, 0.25], ["Sb", "8f", 0.2452, 0.0246, 0.8723], ["S", "8f", 0.1088, 0.3074, 0.4142], ["S", "8f", 0.1439, 0.1524, 0.699]], "relaxed_in": "r²SCAN", "starting_structure": "a calculated one from the Materials Project"}, "ground_state": {"method": "r²SCAN", "program": "dft", "energy_above_hull_meV_per_atom": 0, "magnetic_order": "none"}, "notes_on_the_results": {"notes": ["Without the coupling, neither edge is a threefold level that lies clear of the other bands, so no split-off energy is given.", "The remaining notes are on the crystal's structure and ground state.", "The crystal's relaxation began in space group Cc with 16 atoms in the primitive cell, and ended within 0.03 Å of the higher symmetry of space group C2/c.", "Learned potentials relaxed some other structures of this formula and put them higher, and DFT didn't calculate them, so one may still be lower."]}, "run_times": {"this_property": ["r²SCAN+SOC single point with band energies (16 atoms, 30 k-points, with a search for the band edges over many further k-points): 1.7 min on 16 vCPUs (Intel Xeon)."]}}